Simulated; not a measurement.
{"film": "Mo", "face": "Mo(111)", "precursor": "MoO2(acac)2", "co_reactants": ["O3", "H2"], "abbreviations": {"Hacac": "acetylacetone (enol), C5H8O2", "acac": "acetylacetonate, C5H7O2"}, "about": "A calculated cycle of thermal atomic layer deposition (ALD), in growth on one face of the film itself, so it says nothing of nucleation on another material. Its values are calculated, and use a measurement only where they say so. The precursor and the process may never have been tried, and volatility wasn't calculated. * marks an adsorbed species, (g) a gas and (s) a solid. Formulas show which atoms are joined, and no multiple bonds.", "caveat": "In rev-vdW-DF2's tests of this slab with Cl, CO and an adatom, a finer k-mesh than the energies' moved an energy of adsorption by up to 0.03 eV (1.5%), a wider cell (where the site was the same) by 0.010 eV (0.6%), and more held layers by 0.06 eV (3.7%), where the percentages are of those energies' mean size.", "series": ["Thermal ALD on Mo(111) with O3 and then H2, in which the metal's precursor changes", "Thermal ALD on Mo(111) from MoO2(acac)2, in which the co-reactant changes", "Thermal ALD from MoO2(acac)2 and O3 and then H2, in which the film or its face changes"], "conditions": "MoO2(acac)2 at 10 Pa for 2 s, then O3 at 100 Pa for 10 s, then H2 at 100 Pa for 10 s, each followed by 5 s in vacuum.", "method": {"slab": "The slab was cut from the crystal at rev-vdW-DF2's lattice (a = 3.149 Å), and is 9.7 Å thick, with its lowest 50% of atoms held. In rev-vdW-DF2 its surface energy is 8% above that of the lowest face that was tried, (110).", "dft": "Plane-wave PAW DFT in our DFT code. Each adsorbed fragment and each step was calculated alone on a slab about 11 to 14 Å wide. Learned potentials proposed poses and paths, and rev-vdW-DF2 gave the structures and the adsorbates' harmonic vibrations. r²SCAN+rVV10, optB88-vdW and RPBE are single points on those. optB88-vdW is close kin to rev-vdW-DF2, so their agreement shows little. RPBE has no dispersion, and can leave a molecule unbound on those structures, which acts as a false barrier to its landing, so its kinetics means little for bulky precursors.", "network": "The steps were listed by rule: the loss of each ligand, the scissions of small fragments, chosen transfers of H and of ligands, and the ways to volatile products. A step outside that list may be faster. A metal complex or silane that any of our cycles doses is taken only in the pose in which it lands, even where a step makes it on the face. Some have a form that is lower by 0.2 to about 2 eV, so such a step can be far too slow. A larger ligand breaks down only by the one or two routes that a rough search with the learned potential PET-MAD found easiest, and takes H in one order. That choice matters: for one Ru precursor, adding other cycles' carbon fragments cut the growth 7 to 600 times, and the precursor's own deposition thousands of times.", "rates": "Harmonic transition-state theory, on the adsorbates' own modes less a saddle's lowest, with those under 50 cm⁻¹ raised to that, and ideal gases with their full entropy. There's no tunnelling, and equivalent paths count once. Diffusion and a molecule's landing in its adsorbed state are assumed to have no barrier. An atom joins or leaves a solid, with no barrier, as a bare adatom. On a flat face a lone one usually lies well above the solid, so the last ligand may leave more easily at a real step or island. A metal atom can also do so with one of the face's O, as at a kink, and in a further run with one halogen. Either can give etching, which may or may not be real. Where DFT's layers of a compound film's own elements, or of Al or Zn, gather into islands, atoms also pass straight between those and the solids, which can speed etching as well as growth, though a step's values are a lone adatom's. Other atoms first have to leave theirs.", "simulation": "Our own mean-field rate equations, with 15 sites a nm² and nothing fitted to measurements, ran from the clean face for up to 100 cycles. Residues can go on building up for thousands, so even a growth that isn't marked as still changing may later fall, or stop. By-products never return, one with a metal, Si or B but no C or H leaves no faster than its vapour pressure in that functional allows (where it isn't also a reactant, and the calculated solids and 100 Pa of O2 can make it up; RPBE's is often many powers of ten above the others', and can give false etching), and the face keeps its structure. In a cycle, residues stay on top and block the face, and a solid that their chemical potentials favour is only noted. The precursor was also run by itself, on the steps that all its cycles on this face share, and once more with its metal's carbides, nitrides, oxides and phosphides free to grow and one atomic layer of the film within reach. Any carbon of its own can also become graphite, with no barrier, in a third such run, and in no other. In those three its own O, and its N except on a nitride, are crowded as its other fragments are. No other solid has a surface of its own, so the model can miss the growth of an oxide that ends a real window. The cycles ended sooner only where they repeated exactly, or were very slow to integrate. Any others are marked as still changing if their deposit varied by over 5% plus 0.005 atoms a nm² in the last 30, unless they swing. A swing's mean can depend on the time steps. Bare foreign adatoms that are under 1e-20 a site name no solid, unless the face also holds islands of them, or bare carbon chains.", "crowding": "A fragment's binding weakens as in DFT's layers of it, or of one with the same two or more atoms other than H, and steeply beyond the densest, which a small cell can make too sharp for a large ligand. Any other, and NH3, is raised by the layer's spreading pressure times its van der Waals footprint, and if it's volatile by at most its binding. Any attraction in DFT's layers is left out, unless single atoms gather into islands. A gas with a calculated vapour pressure counts as volatile above 1e-4 Pa, a sharp switch that can itself start or stop the growth. Only this cycle's own layers lend their curves, so another cycle on this face may crowd the same fragment differently. A molecule that may lie on top of the layer takes almost no room, so one that evaporates slowly can pile up past a layer. A metal complex's saddle is raised as its reactants are, and any other by the mean of its two sides. There are no hydrogen bonds between unlike species, so NH3 and H2O are hindered too much. In 5678 of our rev-vdW-DF2 calculations of a fragment or a saddle in a layer of another, made after this rule was chosen, the mean rise was 0.52 eV, and 0.80 eV by this rule, whose mean error was 0.50 eV (77% of the rises' mean size). 40% of those layers were of O, CO, Cl or F, and 75% on pure metals. A full layer can jam, since a step's products need their whole size in it, which can give a false lack of growth. Growth can be very sensitive to those sizes: making one residue 7% smaller cut one cycle's a hundredfold, and giving fragments that differ only in H their own sizes, in place of one, moved some onsets by over 200 K, in several functionals alike. The model also assumes that H crowds only H, that bare metal atoms crowd only each other, that a co-reactant's own O, N, halogen, Si, B, Al or Zn species crowd only each other (but for O beside a halide or oxide precursor), and that all the rest crowd each other. In DFT's layers those groups do crowd each other. The assumption stands in for a real layer's defects and for reactions on top of it, so the groups' amounts can add up to more than a real face holds. One further run has a single group. Where a layer was calculated in two cells, and its lone fragment binds more strongly in the wider one than in the narrower, that gain is left out, as is any smaller repulsion. MoO and MoOH take MoO2's curve, scaled by their footprints."}, "checks_against_measurements": ["This model missed our pass mark against published processes (70% of each outcome right, and temperatures within 50 K, better than guessing their median and 75% in order). So did an earlier version, whose cases guided its changes. It ran at its own doses, on flat faces, and is fitted to no case, but wasn't built blind to any. Growth counted, self-limited or not, at any temperature that the paper tried, unless one foreign solid stayed favoured. The figures are rev-vdW-DF2's. Its new cases are too few for a pass. Of 6 processes that grew the metal, it grew it in 3, but all of those are just old cases with one more dose. In 6 that grew an oxide or a nitride, it grew no metal, but nothing else either. For 7 precursors, its temperatures of decomposition were a mean 219 K from the published ones (42% of the absolute temperature; +162 K with its sign), or 120 K (23%; +40 K) if their carbon can become graphite, against 85 K for guessing their median. Many of the published ones are only upper bounds, and one is disputed. On the old cases, which are no test of the changes, it grew the metal in 19 of the 24 that did (RPBE in 4, and rev-vdW-DF2 in 2 if every adsorbate crowds every other), and wrongly in 3 of the 11 that didn't. It was off by 78 K (16%; +58 K) in 18 lowest reported temperatures of growth, against 47 K for guessing, and by 267 K (50%; +255 K) in 8 of decomposition, or 126 K (24%; +37 K) with graphite, against 86 K. Temperatures outside 50 to 650 °C count as those ends, and without graphite 9 of the 15 precursors didn't decompose below 650 °C. Most of the processes that grew the metal burn the ligands of Ru, Rh or Ir, and none confirms the model's growth from a chloride, or of a silicide or an aluminide.", "The model also missed our pass mark on published processes for Co, Cu, Ni, Pt, W and four nitrides, with no silicide or aluminide among them. They were listed beforehand, but the model was then changed after runs on closely related cycles, and a few weren't calculated. In rev-vdW-DF2 it grew the metal in 13 of 15 that did (7 if every adsorbate crowds every other, and 4 in RPBE), though two of those were only a Cu precursor's own decomposition. The count stayed at 13 until more of nitrogen's steps were added, which made it 14, but that came after these results had been seen, so the gain is no test. It grew the metal in just 2 of 12 more that had been set aside as poorer tests. It grew a conducting nitride in 2 of 10 that did, and only from 450 °C. Of 28 that gave an oxide, another nitride or nothing, it wrongly grew the conductor in 11 (4 with that crowding), and nothing in 14. With O₂ or O₃ as the only co-reactant, all 12 processes of Co, Cu, Ni and W really gave oxides, but it gave the metal in 7. It was off by a mean 122 K (23% of the absolute temperature; +89 K with its sign) in 11 lowest reported temperatures of growth, most of all on the nitrides, against 79 K for guessing their median. In 11 temperatures of decomposition, many only bounds and none on Cu or Ni, it was off by 264 K (51%; +264 K), or 135 K (26%; +84 K) with graphite, against 66 K. Those figures count as 650 °C the 2 that didn't grow below that, and the 7 that didn't decompose (1 with graphite).", "Against the tabulated enthalpies of 26 whole reactions of 12 precursors (halides, carbonyls and RuO₄), for each molecule of precursor, the mean absolute error was 1.57 eV (47% of the mean size) in rev-vdW-DF2, 1.59 (47%) in r²SCAN+rVV10, 1.94 (57%) in optB88-vdW and 1.76 (52%) in RPBE. Every one was too far uphill in every method, so the methods' spread doesn't show this error. VASP repeated three of them in all but RPBE, and was a further 0.05 to 0.36 eV uphill (2% to 13% of the error). In rev-vdW-DF2, 93 differences between them of over 0.3 eV (5.1 on average) were 15% off, and 95% had the right sign. So rev-vdW-DF2 missed our pass mark (0.5 eV and 15%). For 3 that burn two precursors' ligands, the mean absolute error was 5.53 eV (8.9% of the mean size) in rev-vdW-DF2, 4.46 (7.1%) in r²SCAN+rVV10, 5.67 (9.1%) in optB88-vdW and 4.88 (7.8%) in RPBE. So rev-vdW-DF2 missed our pass mark (the same).", "Against 15 barriers of small molecules on Ru, Rh, Ir and NiAl, derived from measurements (three are those of functionals that match molecular beams, one of them RPBE), the mean absolute error was 0.41 eV (46% of the mean size) in rev-vdW-DF2, 0.50 (55%) in r²SCAN+rVV10, 0.35 (39%) in optB88-vdW and 0.16 (18%) in RPBE. On average rev-vdW-DF2 put the 7 from the gas 0.56 eV (77%) too low, the 5 splittings on the surface 0.29 eV (31%) too low and the 3 recombinations 0.28 eV (22%) too high. In rev-vdW-DF2, 29 differences between them of over 0.2 eV (0.87 on average) were 58% off, and 86% had the right sign. So rev-vdW-DF2 missed our pass mark (0.2 eV and 25%, with differences under 50% off and 85% right in sign). RPBE met it. Trends between faces are barely tested. No measured case had a halogen, a precursor or a large ligand, or was on Mo or a silicide.", "Against 9 binding energies of H, O and small molecules on Ru, Rh and Ir, derived from measurements, the mean absolute error was 0.33 eV (29% of the mean size) in rev-vdW-DF2, 0.49 (43%) in r²SCAN+rVV10, 0.33 (29%) in optB88-vdW and 0.29 (25%) in RPBE. In rev-vdW-DF2, all of them were too strong. RPBE's error is mostly that of NH₃ and two alkanes, which it binds too weakly or not at all. In rev-vdW-DF2, 7 differences between them of over 0.2 eV (0.61 on average) were 25% off, and 100% had the right sign. So rev-vdW-DF2 missed our pass mark (0.2 eV and 25%, with differences under 50% off and 85% right in sign). Trends between faces are barely tested. No measured case had a halogen, a precursor or a large ligand, or was on Mo or a compound."], "this_network": {"fragments": 85, "steps": {"with a saddle": 153, "with no saddle on their lowest proposed path": 3, "with an estimated top": 5, "dropped, since a fragment of theirs falls apart by itself": 2, "left out for want of a value": 1}, "layers": 13, "left_out": ["Mo(acac)2* + O* → Mo(CH3C(O)CHC(CH2)O)(acac)* + OH*"]}, "how_steps_are_given": "Each functional's list is the reaction energy and the barrier (electronic, in eV), and log10 of the rate constant per second at 200, 300 and 400 °C. All are for the bare face, and count from reactants that lie apart, so crowding changes them. A rate is the constant times each reactant's coverage, and a landing's is for one site at its dose's pressure. The bonds and the prefactor are rev-vdW-DF2's, and the prefactor goes with the electronic barrier at 300 °C. The lists of fastest steps rank only scissions, chosen transfers and desorption, and not additions or most other reverse steps, which may be faster.", "cycle": {"simulation": "rev-vdW-DF2's at 400 °C", "outcome": "self-limited growth", "its last cycle's balance for each Mo atom, to two figures, without traces but with side reactions, which an endless supply of gas can make huge": "MoO2(acac)2(g) + 8e+06 O3(g) → Mo(s) + 0.77 C2H2(g) + 8.5 CO(g) + 1.2 H2(g) + 1.2e+07 O2(g) + 5.1 H2O(g)", "doubt": "For its gases to leave at 400 °C, the model's crowding has to weaken their binding: O2's by at least 5.1 eV and C2H2's by at least 1.1 eV. On a real face they may stay, or react in another way.", "route": "One closed route along that cycle's net flows, for one unit of Mo. Others run beside it, so its net reaction needn't be the balance. On balance this route takes up no H2.", "net": {"reaction": "MoO2(acac)2(g) + 11/3 O3(g) → Mo(s) + 10 CO(g) + 7 H2O(g)", "electronic energy, and free energy at 200, 300 and 400 °C with each gas at 1 bar, in eV": {"rev-vdW-DF2": [-14.25, -24.02, -25.93, -27.81], "r²SCAN+rVV10": [-15.01, -24.78, -26.69, -28.57], "optB88-vdW": [-14.55, -24.32, -26.23, -28.11], "RPBE": [-16.47, -26.25, -28.15, -30.04]}, "agreement": "The functionals agree on the sign at 300 °C, where they differ by up to 2.22 eV, or 8% of its mean size.", "by_other_methods": {"about": "Enthalpy at 298 K, partly from measurement. The gases and the solid's free atoms are in each method, in Gaussians, with rev-vdW-DF2's vibrations. The atoms condense by their elements' measured enthalpies of sublimation (CRC Handbook, 2000), and a compound forms from its elements in rev-vdW-DF2. It has no spin–orbit coupling, whose lowering of a heavy atom would put deposition further downhill. No rate or simulation uses it. Against the tabulated enthalpies of 12 reductions of gaseous halides and oxides by H₂, the mean absolute error was 0.46 eV (20% of the mean size) in ωB97M-V, 0.55 (23%) in ωB97M(2) and 0.35 (15%) in CCSD(T). So ωB97M-V missed our pass mark (0.5 eV and 15%). On the 26 reactions by which the slabs' methods were checked, the mean absolute error was 0.72 eV (21% of the mean size) in ωB97M-V, 0.85 (25%) in ωB97M(2) and 0.32 (9.4%) in CCSD(T). On the 3 that burn ligands, the mean absolute error was 1.68 eV (2.7% of the mean size) in ωB97M-V, 1.68 (2.7%) in ωB97M(2) and 0.32 (2.1%) in CCSD(T) (on the 1 that gave a value). No scored case had Rh or Ir.", "enthalpy_at_25_°C_eV": {"CCSD(T)": -22.46, "ωB97M-V": -23.1, "ωB97M(2)": -22.15}}}, "doses": [{"dose": "MoO2(acac)2", "sum": "MoO2(acac)2(g) + 4 O* → Mo(s) + 10 CO(g) + 7 H2(g)", "steps": [{"step": "MoO2(acac)2(g) → MoO2(acac)2*", "rev-vdW-DF2": [-6.98, 0.0, 3.7, 3.6, 3.6], "r²SCAN+rVV10": [-7.83, 0.0, 3.7, 3.6, 3.6], "optB88-vdW": [-6.87, 0.0, 3.7, 3.6, 3.6], "RPBE": [-3.45, 0.0, 3.7, 3.6, 3.6]}, {"step": "MoO2(acac)2* → MoO2(acac)* + acac*", "note": "Its lowest proposed path had no saddle. Any further barrier is the height of a pose on that path over the lowest one.", "rev-vdW-DF2": [-1.28, 0.2, 10.1, 10.6, 11.0], "r²SCAN+rVV10": [-1.36, 0.17, 10.3, 10.8, 11.1], "optB88-vdW": [-1.16, 0.17, 10.4, 10.9, 11.2], "RPBE": [-0.98, 0.15, 10.6, 11.0, 11.3], "log10_prefactor": 12.3}, {"step": "MoO2(acac)* → MoO2* + acac*", "note": "Its lowest proposed path only rose, with no saddle, so the barrier is a lower bound for that path.", "rev-vdW-DF2": [-0.58, 0.55, 7.5, 8.5, 9.2], "r²SCAN+rVV10": [-0.59, 0.65, 6.5, 7.6, 8.5], "optB88-vdW": [-0.58, 0.5, 8.1, 9.0, 9.6], "RPBE": [-0.68, 0.45, 8.6, 9.4, 10.0], "log10_prefactor": 13.4}, {"step": "acac* → CH3C(O)CHC(CH2)O* + H*", "times": "2", "rev-vdW-DF2": [-0.37, 0.37, 10.1, 10.5, 10.8], "r²SCAN+rVV10": [-0.5, 0.35, 10.2, 10.6, 10.9], "optB88-vdW": [-0.38, 0.43, 9.4, 10.0, 10.3], "RPBE": [-0.26, 0.55, 8.1, 8.9, 9.4], "bonds_at_the_saddle": "C–H 1.55 Å", "log10_prefactor": 13.7}, {"step": "CH3C(O)CHC(CH2)O* → CH2C(O)CHC(CH2)O* + H*", "times": "2", "rev-vdW-DF2": [-0.37, 0.24, 11.1, 11.3, 11.5], "r²SCAN+rVV10": [-0.45, 0.22, 11.2, 11.4, 11.6], "optB88-vdW": [-0.3, 0.31, 10.3, 10.7, 10.9], "RPBE": [-0.35, 0.35, 9.9, 10.4, 10.7], "bonds_at_the_saddle": "C–H 1.51 Å", "log10_prefactor": 13.4}, {"step": "CH2C(O)CHC(CH2)O* → CH2C(O)CHC(CH)O* + H*", "times": "2", "rev-vdW-DF2": [0.02, 0.93, 4.6, 6.1, 7.1], "r²SCAN+rVV10": [0.0, 1.04, 3.5, 5.1, 6.3], "optB88-vdW": [0.04, 1.01, 3.8, 5.4, 6.5], "RPBE": [0.04, 0.99, 3.9, 5.5, 6.7], "bonds_at_the_saddle": "C–H 1.63 Å", "log10_prefactor": 14.3}, {"step": "CH2C(O)CHC(CH)O* → CH2C(O)CHC(C)O* + H*", "times": "2", "rev-vdW-DF2": [-0.79, 0.28, 11.2, 11.5, 11.7], "r²SCAN+rVV10": [-0.91, 0.26, 11.4, 11.6, 11.8], "optB88-vdW": [-0.64, 0.46, 9.3, 9.9, 10.3], "RPBE": [-0.56, 0.54, 8.3, 9.1, 9.7], "bonds_at_the_saddle": "C–H 1.49 Å", "log10_prefactor": 13.9}, {"step": "CH2C(O)CHC(C)O* → CHC(O)CHC(C)O* + H*", "times": "2", "rev-vdW-DF2": [0.12, 1.17, 2.6, 4.5, 5.9], "r²SCAN+rVV10": [0.09, 1.28, 1.4, 3.5, 5.0], "optB88-vdW": [0.12, 1.17, 2.6, 4.5, 5.9], "RPBE": [0.16, 1.23, 2.0, 4.0, 5.4], "bonds_at_the_saddle": "C–H 1.85 Å", "log10_prefactor": 14.8}, {"step": "CHC(O)CHC(C)O* → CC(O)CHC(C)O* + H*", "times": "2", "rev-vdW-DF2": [0.1, 0.91, 5.3, 6.7, 7.7], "r²SCAN+rVV10": [0.07, 0.96, 4.8, 6.3, 7.4], "optB88-vdW": [0.19, 1.04, 3.9, 5.6, 6.8], "RPBE": [0.29, 1.05, 3.7, 5.4, 6.6], "bonds_at_the_saddle": "C–H 1.41 Å", "log10_prefactor": 14.7}, {"step": "CC(O)CHC(C)O* → CC(O)CHCO* + C*", "times": "2", "rev-vdW-DF2": [-0.14, 0.93, 4.2, 5.8, 7.0], "r²SCAN+rVV10": [-0.16, 0.97, 3.8, 5.5, 6.7], "optB88-vdW": [-0.19, 1.03, 3.1, 5.0, 6.3], "RPBE": [-0.33, 0.82, 5.4, 6.8, 7.8], "bonds_at_the_saddle": "C–C 2.05 Å", "log10_prefactor": 14.0}, {"step": "CC(O)CHCO* → CHC(C)O* + CO*", "times": "2", "rev-vdW-DF2": [-0.12, 0.75, 5.5, 6.8, 7.8], "r²SCAN+rVV10": [-0.16, 0.75, 5.5, 6.8, 7.8], "optB88-vdW": [-0.04, 0.83, 4.7, 6.2, 7.2], "RPBE": [-0.1, 0.8, 5.0, 6.4, 7.4], "bonds_at_the_saddle": "C–C 1.81 Å", "log10_prefactor": 13.5}, {"step": "CHC(C)O* → CC(C)O* + H*", "times": "2", "rev-vdW-DF2": [0.38, 1.23, 1.1, 3.2, 4.6], "r²SCAN+rVV10": [0.3, 1.25, 0.8, 3.0, 4.5], "optB88-vdW": [0.39, 1.27, 0.6, 2.8, 4.3], "RPBE": [0.46, 1.36, -0.3, 2.0, 3.7], "bonds_at_the_saddle": "C–H 1.60 Å", "log10_prefactor": 13.9}, {"step": "MoO2* → MoO* + O*", "rev-vdW-DF2": [0.47, 1.13, 1.3, 3.4, 4.8], "r²SCAN+rVV10": [0.54, 1.25, 0.0, 2.3, 3.9], "optB88-vdW": [0.49, 1.12, 1.4, 3.5, 4.9], "RPBE": [0.42, 0.93, 3.4, 5.1, 6.3], "bonds_at_the_saddle": "Mo–O 2.90 Å", "log10_prefactor": 13.3}, {"step": "MoO* → Mo(s) + O*, as at a kink, with no saddle by assumption", "reaction_energy_eV": {"rev-vdW-DF2": -0.01, "r²SCAN+rVV10": -0.02, "optB88-vdW": 0.01, "RPBE": 0.3}}, {"step": "CC(C)O* + O* → CC(O)CO*", "times": "2", "rev-vdW-DF2": [0.86, 1.67, -5.0, -1.9, 0.3], "r²SCAN+rVV10": [0.88, 1.79, -6.3, -2.9, -0.6], "optB88-vdW": [0.85, 1.66, -4.8, -1.8, 0.4], "RPBE": [0.7, 1.54, -3.6, -0.8, 1.3], "bonds_at_the_saddle": "C–O 1.91 Å", "log10_prefactor": 12.8}, {"step": "CC(O)CO* → CCO* + CO*", "times": "2", "rev-vdW-DF2": [-0.69, 0.6, 7.4, 8.5, 9.3], "r²SCAN+rVV10": [-0.59, 0.63, 7.2, 8.3, 9.1], "optB88-vdW": [-0.62, 0.63, 7.1, 8.2, 9.0], "RPBE": [-0.91, 0.51, 8.4, 9.3, 9.9], "bonds_at_the_saddle": "C–C 1.88 Å", "log10_prefactor": 13.8}, {"step": "CCO* → CO* + C*", "times": "2", "rev-vdW-DF2": [0.58, 0.72, 5.8, 7.1, 8.0], "r²SCAN+rVV10": [0.63, 0.75, 5.5, 6.9, 7.8], "optB88-vdW": [0.54, 0.69, 6.2, 7.4, 8.3], "RPBE": [0.52, 0.65, 6.6, 7.7, 8.6], "bonds_at_the_saddle": "C–C 2.15 Å", "log10_prefactor": 13.5}, {"step": "C* + O* → CO*", "times": "4", "rev-vdW-DF2": [0.9, 1.55, -2.9, -0.1, 1.9], "r²SCAN+rVV10": [0.99, 1.65, -4.0, -1.0, 1.2], "optB88-vdW": [0.9, 1.55, -3.0, -0.1, 1.9], "RPBE": [0.62, 1.44, -1.8, 0.8, 2.7], "bonds_at_the_saddle": "C–O 1.76 Å", "log10_prefactor": 13.5}, {"step": "CO* → CO(g)", "times": "10", "rev-vdW-DF2": [2.03, 2.03, -5.0, -1.3, 1.3], "r²SCAN+rVV10": [2.18, 2.18, -6.6, -2.6, 0.1], "optB88-vdW": [1.92, 1.92, -3.8, -0.3, 2.1], "RPBE": [1.42, 1.42, 1.5, 4.0, 5.8], "log10_prefactor": 16.6}, {"step": "2 H* → H2*", "times": "7", "rev-vdW-DF2": [0.9, 1.0, 2.9, 4.7, 6.0], "r²SCAN+rVV10": [1.05, 1.12, 1.6, 3.7, 5.1], "optB88-vdW": [0.91, 1.03, 2.6, 4.5, 5.8], "RPBE": [0.9, 1.0, 2.9, 4.7, 6.0], "bonds_at_the_saddle": "H–H 1.21 Å", "log10_prefactor": 13.5}, {"step": "H2* → H2(g)", "times": "7", "rev-vdW-DF2": [0.22, 0.22, 12.4, 12.7, 12.9], "r²SCAN+rVV10": [0.3, 0.3, 11.6, 12.0, 12.3], "optB88-vdW": [0.19, 0.19, 12.8, 13.0, 13.1], "RPBE": [0.03, 0.03, 13.0, 13.1, 13.1], "log10_prefactor": 14.7}]}, {"dose": "O3", "sum": "11/3 O3(g) → 11 O*", "steps": [{"step": "O3(g) → 3 O*", "times": "11/3", "note": "No minimum was found for O3*, whose pieces stand for it.", "rev-vdW-DF2": [-12.58, 0.0, 5.1, 5.0, 5.0], "r²SCAN+rVV10": [-13.39, 0.0, 5.1, 5.0, 5.0], "optB88-vdW": [-12.69, 0.0, 5.1, 5.0, 5.0], "RPBE": [-11.01, 0.0, 5.1, 5.0, 5.0]}]}, {"dose": "H2", "sum": "7 H2(g) + 7 O* → 7 H2O(g)", "steps": [{"step": "H2(g) → H2*", "times": "7", "rev-vdW-DF2": [-0.22, 0.0, 5.8, 5.7, 5.7], "r²SCAN+rVV10": [-0.3, 0.0, 5.8, 5.7, 5.7], "optB88-vdW": [-0.19, 0.0, 5.8, 5.7, 5.6], "RPBE": [-0.03, 0.0, 4.2, 4.3, 4.4]}, {"step": "H2* + O* → OH* + H*", "times": "7", "rev-vdW-DF2": [-0.28, 0.48, 7.8, 8.6, 9.2], "r²SCAN+rVV10": [-0.41, 0.49, 7.7, 8.5, 9.1], "optB88-vdW": [-0.3, 0.46, 8.1, 8.8, 9.4], "RPBE": [-0.5, 0.29, 9.8, 10.3, 10.6], "bonds_at_the_saddle": "H–H 0.98 Å, H–O 1.30 Å", "log10_prefactor": 12.8}, {"step": "2 OH* → H2O* + O*", "times": "7", "rev-vdW-DF2": [0.44, 0.44, 8.8, 9.7, 10.4], "r²SCAN+rVV10": [0.56, 0.56, 7.6, 8.7, 9.5], "optB88-vdW": [0.51, 0.51, 8.1, 9.1, 9.9], "RPBE": [0.54, 0.54, 7.8, 8.9, 9.7], "bonds_at_the_saddle": "O–H 1.13 Å, H–O 1.32 Å", "log10_prefactor": 13.6}, {"step": "H2O* → H2O(g)", "times": "7", "rev-vdW-DF2": [0.77, 0.77, 7.4, 8.6, 9.5], "r²SCAN+rVV10": [0.89, 0.89, 6.1, 7.6, 8.6], "optB88-vdW": [0.77, 0.77, 7.4, 8.7, 9.5], "RPBE": [0.41, 0.41, 11.2, 11.8, 12.2], "log10_prefactor": 15.4}, {"step": "H* + O* → OH*", "times": "7", "rev-vdW-DF2": [0.62, 1.49, -1.9, 0.8, 2.7], "r²SCAN+rVV10": [0.64, 1.62, -3.3, -0.3, 1.7], "optB88-vdW": [0.6, 1.54, -2.4, 0.4, 2.3], "RPBE": [0.4, 1.41, -1.1, 1.5, 3.3], "bonds_at_the_saddle": "O–H 1.35 Å", "log10_prefactor": 13.9}]}]}, "competing_reactions": {"fastest_steps_of_each_reactant_and_ligand": {"MoO2(acac)2*": [{"step": "MoO2(acac)2* → MoO2(CH3C(O)CHC(CH2)O)(acac)* + H*", "rev-vdW-DF2": [-1.27, 0.3, 10.7, 11.1, 11.4], "r²SCAN+rVV10": [-1.42, 0.31, 10.6, 11.0, 11.3], "optB88-vdW": [-1.08, 0.34, 10.3, 10.8, 11.1], "RPBE": [-0.53, 0.34, 10.4, 10.8, 11.1], "bonds_at_the_saddle": "C–H 1.55 Å", "log10_prefactor": 13.8}, {"step": "MoO2(acac)2* → MoO2(acac)* + acac*", "values": "as above"}, {"step": "MoO2(acac)2* → MoO(acac)2* + O*", "note": "Its top isn't a converged saddle, but is held where a learned potential's was.", "rev-vdW-DF2": [-0.91, 0.5, 7.4, 8.4, 9.2], "r²SCAN+rVV10": [-0.94, 0.49, 7.4, 8.4, 9.2], "optB88-vdW": [-0.79, 0.5, 7.4, 8.4, 9.1], "RPBE": [-0.48, 0.51, 7.2, 8.3, 9.0], "log10_prefactor": 12.8}, {"step": "MoO2(acac)2* → MoO2(acac)2(g)", "rev-vdW-DF2": [6.98, 6.98, -52.7, -39.5, -30.3], "r²SCAN+rVV10": [7.83, 7.83, -61.8, -47.0, -36.7], "optB88-vdW": [6.87, 6.87, -51.6, -38.6, -29.5], "RPBE": [3.45, 3.45, -15.1, -8.5, -3.9], "log10_prefactor": 21.8}], "H2*": [{"step": "H2* → H2(g)", "values": "as above"}, {"step": "H2* → 2 H*", "rev-vdW-DF2": [-0.9, 0.1, 12.6, 12.6, 12.7], "r²SCAN+rVV10": [-1.05, 0.07, 12.9, 12.9, 12.9], "optB88-vdW": [-0.91, 0.12, 12.4, 12.5, 12.5], "RPBE": [-0.9, 0.1, 12.6, 12.6, 12.7], "bonds_at_the_saddle": "H–H 1.21 Å", "log10_prefactor": 13.5}, {"step": "H2* + O* → OH* + H*", "values": "as above"}], "acac*": [{"step": "acac* → CH3C(O)CHC(CH2)O* + H*", "values": "as above"}, {"step": "acac* + O* → CH3C(O)CHC(CH2)O* + OH*", "rev-vdW-DF2": [0.25, 0.78, 5.5, 6.7, 7.5], "r²SCAN+rVV10": [0.14, 0.81, 5.3, 6.5, 7.4], "optB88-vdW": [0.22, 0.84, 4.9, 6.2, 7.1], "RPBE": [0.14, 0.84, 4.9, 6.2, 7.1], "bonds_at_the_saddle": "C–H 1.47 Å, H–O 1.31 Å", "log10_prefactor": 13.6}]}, "the_precursor_alone": {"about": "One dose and purge of the precursor on the clean face at 400 °C, in rev-vdW-DF2's simulation.", "gases_given_off_less_taken_up_per_nm2": {"H2(g)": 18, "CO(g)": 15, "MoO2(acac)2(g)": -2.6}, "left_on_each_nm2": {"C2*": 5.2, "Mo*": 0.97, "O*": 0.32, "CC(C)O*": 0.28, "MoO2*": 0.051}, "one_of_its_routes": "MoO2(acac)2(g) → Mo(s) + 6 CO(g) + 7 H2(g) + 2 C2*", "steps": [{"step": "MoO2(acac)2(g) → MoO2(acac)2*", "values": "as above"}, {"step": "MoO2(acac)2* → MoO2(acac)* + acac*", "values": "as above"}, {"step": "MoO2(acac)* → MoO2* + acac*", "values": "as above"}, {"step": "acac* → CH3C(O)CHC(CH2)O* + H*", "times": "2", "values": "as above"}, {"step": "CH3C(O)CHC(CH2)O* → CH2C(O)CHC(CH2)O* + H*", "times": "2", "values": "as above"}, {"step": "CH2C(O)CHC(CH2)O* → CH2C(O)CHC(CH)O* + H*", "times": "2", "values": "as above"}, {"step": "CH2C(O)CHC(CH)O* → CH2C(O)CHC(C)O* + H*", "times": "2", "values": "as above"}, {"step": "CH2C(O)CHC(C)O* → CHC(O)CHC(C)O* + H*", "times": "2", "values": "as above"}, {"step": "CHC(O)CHC(C)O* → CC(O)CHC(C)O* + H*", "times": "2", "values": "as above"}, {"step": "CC(O)CHC(C)O* → CC(O)CHCO* + C*", "times": "2", "values": "as above"}, {"step": "CC(O)CHCO* → CHC(C)O* + CO*", "times": "2", "values": "as above"}, {"step": "CHC(C)O* → CC(C)O* + H*", "times": "2", "values": "as above"}, {"step": "MoO2* → MoO* + O*", "values": "as above"}, {"step": "MoO* → Mo(s) + O*, as at a kink, with no saddle by assumption", "values": "as above"}, {"step": "2 H* → H2*", "times": "7", "values": "as above"}, {"step": "H2* → H2(g)", "times": "7", "values": "as above"}, {"step": "CC(C)O* + O* → CC(O)CO*", "times": "2", "values": "as above"}, {"step": "CC(O)CO* → CCO* + CO*", "times": "2", "values": "as above"}, {"step": "CCO* → C2* + O*", "times": "2", "rev-vdW-DF2": [-1.1, 0.66, 6.5, 7.6, 8.5], "r²SCAN+rVV10": [-1.18, 0.64, 6.6, 7.8, 8.6], "optB88-vdW": [-1.12, 0.63, 6.7, 7.9, 8.7], "RPBE": [-0.87, 0.75, 5.5, 6.8, 7.8], "bonds_at_the_saddle": "C–O 1.70 Å", "log10_prefactor": 13.4}, {"step": "C* + O* → CO*", "times": "2", "values": "as above"}, {"step": "CO* → CO(g)", "times": "6", "values": "as above"}]}, "by_thermodynamics": {"about": "Each reactant's most favourable overall reaction by itself or with the film, whatever its rate, among the calculated solids and this network's gases, by rev-vdW-DF2's free energy at 300 °C.", "MoO2(acac)2": {"reaction": "22 Mo(s) + MoO2(acac)2(g) → 10 Mo2C(s) + 3 MoO2(s) + 7 H2(g)", "electronic energy, and free energy at 200, 300 and 400 °C with each gas at 1 bar, in eV": {"rev-vdW-DF2": [-9.83, -14.19, -14.71, -15.26], "r²SCAN+rVV10": [-9.15, -13.51, -14.02, -14.58], "optB88-vdW": [-9.86, -14.22, -14.74, -15.29], "RPBE": [-4.79, -9.15, -9.66, -10.22]}, "agreement": "The functionals agree on the sign at 300 °C, where they differ by up to 5.08 eV, or 38% of its mean size."}, "O3": {"reaction": "3/2 Mo(s) + O3(g) → 3/2 MoO2(s)", "electronic energy, and free energy at 200, 300 and 400 °C with each gas at 1 bar, in eV": {"rev-vdW-DF2": [-10.72, -9.65, -9.43, -9.23], "r²SCAN+rVV10": [-11.53, -10.45, -10.24, -10.03], "optB88-vdW": [-11.21, -10.13, -9.92, -9.71], "RPBE": [-9.26, -8.18, -7.97, -7.76]}, "agreement": "The functionals agree on the sign at 300 °C, where they differ by up to 2.27 eV, or 24% of its mean size."}, "H2": "none"}, "decomposition_in_the_gas": {"method": "Single points in Gaussian bases in our DFT code, on PBE0-D3(BJ) structures, for the single steps that a search with the learned potential OrbMol-v2 found likeliest. Saddles have transition-state theory's rates, and bonds that break without one a ceiling, from rejoining at every collision. The rates are for 10 Pa of the vapour in 100 Pa of N2, and are forward ones alone, so less is lost where the products rejoin. Surfaces, chains and routes of several steps aren't counted, and can be far faster. Against 5 measured rates of silanes' and aluminium alkyls' eliminations at high pressure, the rates were off by a mean factor of 18.1 in ωB97M-V, 19.8 in PBE0-D3(BJ) and 86.0 in r²SCAN-D4. As free-energy barriers, in ωB97M-V, 8 differences between them of over 0.2 eV (0.68 on average) were 29% off, and 100% had the right sign. So ωB97M-V missed our pass mark (tenfold, with differences under 50% off and 85% right in sign). No transition metal's rate was checked, nor the slowing at low pressure. These rates aren't in the simulation.", "MoO2(acac)2": {"fastest_at_400_°C": "MoO2(acac)2 → MoO2(CH3C(O)CHC(CH2)O) + Hacac", "log10 of the calculated channels' forward rate per second at 200, 300 and 400 °C": {"ωB97M-V": [-7.6, -4.1, -1.4], "PBE0-D3(BJ)": [-6.2, -2.9, -0.6], "r²SCAN-D4": [-5.9, -2.7, -0.4], "ωB97M(2)": [-8.1, -4.5, -2.0], "CCSD(T)": [-8.0, -4.4, -1.9]}}, "O3": {"fastest_at_400_°C": "O3 → O2 + O", "log10 of a ceiling on the calculated channels' forward rate per second at 200, 300 and 400 °C": {"ωB97M-V": [0.5, 1.8, 2.7], "PBE0-D3(BJ)": [0.5, 1.8, 2.7], "r²SCAN-D4": [-1.4, 0.2, 1.4], "ωB97M(2)": [0.3, 1.6, 2.5], "CCSD(T)": [-1.6, 0.1, 1.3]}}, "H2": {"fastest_at_400_°C": "H2 → 2 H", "log10 of a ceiling on the calculated channels' forward rate per second at 200, 300 and 400 °C": {"ωB97M-V": [-39.8, -31.6, -25.8], "PBE0-D3(BJ)": [-38.0, -30.1, -24.5], "r²SCAN-D4": [-39.4, -31.3, -25.6], "ωB97M(2)": [-39.8, -31.6, -25.8], "CCSD(T)": [-40.2, -31.9, -26.1]}}}}, "simulated_growth": {"about": "Simulated every 25 °C. Growth is the metal's atoms a nm² in the last cycle, and counts from 0.15. It's unlimited, as in chemical vapour deposition, if it's over 30 or if a dose of the precursor by itself still deposits over a quarter as much after 200 to 1,900 s of it, on the shared steps, which lack any traps or routes that this cycle's add. That deposit may then still be changing, by tenfold or more. What one reactant deposits otherwise is named at about that share, and etching is a net loss of the metal. Such rates assume an endless supply of gas. Self-limited growth needn't be saturated, since the cycle may clear the residues that stop a reactant by itself. A window is where growth is self-limited, the metal's share of the deposit is within 9 at.% of the film's, the precursor doesn't go on depositing with its residues, and no foreign solid is named. One is named only if it's favoured at the end of every dose (in unlimited growth, of the precursor's), among the elements and the incomplete set of compounds, nearly all binary, that were calculated. The face also has to hold over one atom a nm² of each of its foreign elements, even if only in whole ligands, so a solid may be favoured within a window too. Of several, the one that gains most for each of its atoms is named, though another may be more stable. Where the cycles swing, and no solid passes that test in all of them, one that passes it in over half of them is named. All four functionals put every checked deposition from a halide, a carbonyl or RuO4 too far uphill, by about half of its enthalpy's mean size, so a lack of growth, or etching, may be false even where they agree.", "doubt": "As the precursor lands, a ligand already lets go of much of its hold on the metal, so its binding includes that, and its first barriers aren't those of the whole molecule. Whether a search finds such a form is partly chance, and can make similar precursors' binding differ by over 2 eV. The precursor's carbon has no sink in the model's main runs, so any that stays shuts the face, and limits the growth by assumption. A lack of deposition by the precursor alone, or a window's upper end, is therefore no sign that it's stable. In the other limit, if its carbon can also become graphite with no barrier, which may be too easy, the precursor alone first goes on depositing at 475 °C in rev-vdW-DF2. Only bare C atoms and chains become graphite, so any other fragments can jam the face, and delay that by over 100 K. MoO2 or MoO3 leaves as fast as its vapour pressure in the model allows at 325 to 350 and 625 to 650 °C in RPBE. That rate is an upper bound, and the pressure can be several powers of ten off, so any etching, onset or end of growth there is unsure. At 400 °C in r²SCAN+rVV10 the cycles don't settle, but swing, and their mean is given. Such swings need the model's uniform layer, and may not be real. Up to 400 °C the film is etched as MoO3 in only some functionals (325 to 400 °C in RPBE), so that may be their error. At 325 °C that gas's vapour pressure is about 1e-17 Pa in rev-vdW-DF2, 1e-21 Pa in r²SCAN+rVV10, 1e-19 Pa in optB88-vdW and 1e-6 Pa in RPBE. In rev-vdW-DF2 at 175 to 500 and 650 °C the cycles leave over 1.5 units of adsorbed oxide on each nm². Its crowding is from DFT's layers, which from 5 or 6 units a nm² are two storeys of linked oxide, so a real face may go on oxidising. Those curves are unsure among O*, and any oxyhalides keep their footprints. Near or below the simulated amounts of O*, DFT's layers rebuild the face or react, so their saturation is unsure, and a real face may go on reacting. Whether rev-vdW-DF2 has a window rests on which adsorbates are assumed to crowd each other.", "rev-vdW-DF2": {"outcomes": {"50 to 375 °C": "no growth of Mo, with solid MoO2 favoured", "400 to 475 °C": "self-limited growth", "500 to 625 °C": "self-limited growth, with solid Mo2C favoured", "650 °C": "self-limited growth"}, "°C": [100, 150, 200, 250, 300, 350, 400], "Mo in a cycle": [0, 0, 0, 0, 0, 0, 1.8], "Mo from the precursor alone, with no sink for its carbon": [0, 0, 0, 0, 0.014, 0, 0], "Mo from the precursor alone, if its residues can form solids, and its carbon graphite, with no barrier": [0.02, 0, 0, 0.011, 0, 0, 0], "C left in broken ligands by its first dose": [14, 12, 11, 8.5, 7.8, 8.1, 11], "at_375_°C_where_the_cycles_give_no_growth": {"left_on_each_nm2": {"O*": 3.9, "MoO2*": 2.4, "Mo*": 0.84, "MoO3*": 0.79}, "most_limiting_step": "2 OH* → H2O* + O*, in the dose and purge of H2. Its barrier on the bare face is 0.44 eV. Made ten times faster both ways, it raises the growth a few cycles later from 1e-07 to 0.53, the most of 4 tried that pile up no residue. Over the last 20 of 200 more cycles the mean growth is 0.53 with that haste, and 4.5e-09 without."}}, "r²SCAN+rVV10": {"outcomes": {"50 to 400 °C": "no growth of Mo, with solid MoO2 favoured", "425 to 500 °C": "self-limited growth", "525 to 650 °C": "self-limited growth, with solid Mo2C favoured"}, "°C": [100, 150, 200, 250, 300, 350, 400], "Mo in a cycle": [0, 0, 0, 0, 0, 0, 0], "Mo from the precursor alone, with no sink for its carbon": [0, 0, 0, -0.0057, 0.011, 0, 0], "Mo from the precursor alone, if its residues can form solids, and its carbon graphite, with no barrier": [0, 0.017, 0, 0, 0.025, 0, 0], "where_the_layer_swings_from_cycle_to_cycle_so_that_the_last_ones'_mean_is_given": "400 °C", "C left in broken ligands by its first dose": [9.1, 14, 13, 11, 8.8, 8.2, 8.8], "at_400_°C_where_the_cycles_give_no_growth": {"left_on_each_nm2": {"O*": 3.9, "MoO2*": 3.4, "MoO3*": 1.3, "Mo*": 0.56}}}, "optB88-vdW": {"outcomes": {"50 to 400 °C": "no growth of Mo, with solid MoO2 favoured", "425 to 500 °C": "self-limited growth", "525 to 600 °C": "self-limited growth, with solid Mo2C favoured", "625 to 650 °C": "self-limited growth"}, "°C": [100, 150, 200, 250, 300, 350, 400], "Mo in a cycle": [0, 0, 0, 0, 0, 0, 0], "Mo from the precursor alone, with no sink for its carbon": [0.011, 0, 0, 0.012, 0, 0, 0], "Mo from the precursor alone, if its residues can form solids, and its carbon graphite, with no barrier": [0.022, 0.015, 0, 0.081, 0.63, 2.9, 1.7], "C left in broken ligands by its first dose": [14, 13, 11, 8.2, 7.8, 9.1, 12], "at_400_°C_where_the_cycles_give_no_growth": {"left_on_each_nm2": {"O*": 9.0, "MoO2*": 6.7, "Mo*": 1.2}, "most_limiting_step": "None was confirmed. Making 2 O* → O2(g) ten times faster both ways raises the growth a few cycles later from -3.4e-08 to 0.00025, the most of 9 tried that pile up no residue, but that gain fades. Over the last 20 of 200 more cycles the mean growth is 4.4e-10 with that haste, and 2.7e-09 without. No other step was followed so long."}}, "RPBE": {"outcomes": {"50 to 300 °C": "no growth of Mo, with solid Mo4O11 favoured", "325 to 350 °C": "etching, with solid Mo4O11 favoured", "375 to 450 °C": "etching", "475 to 500 °C": "self-limited growth, with solid Mo2C favoured", "525 to 575 °C": "self-limited growth", "600 to 650 °C": "etching"}, "°C": [100, 150, 200, 250, 300, 350, 400], "Mo in a cycle": [0, 0, 0, 0, 0.018, -2.3, -3.9], "Mo from the precursor alone, with no sink for its carbon": [0, 0, 0, 0, 0.023, 0, 0], "Mo from the precursor alone, if its residues can form solids, and its carbon graphite, with no barrier": [0, 0, 0, 0, 0.021, 0.55, 1.6], "still_changing_in_the_last_cycle": "300 °C", "C left in broken ligands by its first dose": [7.0, 6.8, 7.6, 6.9, 6.7, 6.5, 7.3], "at_300_°C_where_the_cycles_give_no_growth": {"left_on_each_nm2": {"O*": 8.6, "MoO2*": 6.9, "Mo*": 1.1}, "most_limiting_step": "None was confirmed. Making MoO2* → MoO* + O* ten times faster both ways raises the growth a few cycles later from 0.018 to 0.075, the most of 7 tried that pile up no residue, but that gain fades. Over the last 20 of 200 more cycles the mean growth is -0.0082 with that haste, and -0.0037 without. No other step was followed so long."}}, "rev-vdW-DF2, if every adsorbate crowds every other": {"50 to 100 °C": "no growth of Mo, with solid MoO2 favoured", "125 to 425 °C": "no growth of Mo, with solid C favoured", "450 to 625 °C": "self-limited growth, with solid Mo2C favoured", "650 °C": "self-limited growth"}}, "one_simulated_cycle": {"about": "Cycle 6 of rev-vdW-DF2's simulation at 400 °C, on each nm². Only the largest amounts are given.", "doses": [{"dose": "MoO2(acac)2", "gases_given_off_less_taken_up": {"CO(g)": 15, "H2(g)": 13, "MoO2(acac)2(g)": -1.8}, "left_after_its_purge": {"O*": 2.2, "MoO2*": 2.1, "C2*": 1.9, "Mo*": 0.97, "MoO3*": 0.077}}, {"dose": "O3", "gases_given_off_less_taken_up": {"O2(g)": 22000000, "O3(g)": -15000000, "CO(g)": 0.0076}, "left_after_its_purge": {"O*": 16, "MoO2*": 2.2, "C2*": 1.9, "Mo*": 0.97}}, {"dose": "H2", "gases_given_off_less_taken_up": {"H2(g)": -11, "H2O(g)": 9.3, "C2H2(g)": 1.4, "CO(g)": 0.88}, "left_after_its_purge": {"MoO2*": 3.4, "O*": 2.9, "Mo*": 0.97, "MoO3*": 0.25}}]}, "simulated_window_up_to_400_°C": {"rev-vdW-DF2": "400 °C", "r²SCAN+rVV10": "none", "optB88-vdW": "none", "RPBE": "none", "agreement": "The functionals disagree on whether there is one.", "rev-vdW-DF2, if every adsorbate crowds every other": "none", "rev-vdW-DF2, if the steps whose tops weren't found have no barrier": "400 °C", "what the precursor's own deposition leaves of each window if its carbon can also become graphite with no barrier": {"rev-vdW-DF2": "400 °C"}, "caveat": "Within rev-vdW-DF2's window, a long dose of the precursor by itself favours solid C. It might go on decomposing on that solid, which the model can't show, so a real window may end far lower.", "solids_within_a_cycle": "At 400 °C rev-vdW-DF2 favours solid C after MoO2(acac)2, by 0.56 eV an atom; and C after O3, by 3.17 eV an atom. The model keeps such atoms on top, for another dose to remove, so a real film may be less pure, or that solid."}}